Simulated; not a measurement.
{"formula": "TiCr2Ni9", "space_group": "P4/mmm", "property": "magnetocrystalline anisotropy and orbital moments", "method": {"name": "r²SCAN with spin–orbit coupling, in the projected form, by second variation, summed by tetrahedra", "program": "dft", "known_error": "On 20 ferromagnetic metals in our tests, given their measured structures and orders, it had the measured easy direction for 16 and the anisotropy constant within a factor of two for 10, but another order can reverse its sign. r²SCAN has no unique form for spins that can tilt. On 60 random magnets with small cells, in the DFT code but with smearing, older PAW data and coarser k-meshes, the spin–orbit part in its multicollinear form, which we trust less, differed from the projected form's by a median of 21%, and had the other sign for 6. In the projected form, second variation came within 10% of self-consistent runs for 56 of the 58 of those that had both."}, "notes": ["The anisotropy is for 0 K, and includes the dipolar energy. We haven't tested the orbital moments against measurements.", "An element's sites are numbered as they come in the structure.", "The remaining notes are on the crystal's structure and ground state.", "r²SCAN puts the magnetic metals Cr, Fe and Co too low in energy beside many of their compounds, so one that has been made can seem unstable, most of all where that element is among its competing phases.", "r²SCAN can give a metal moments that are too large, or that the real one lacks, and can choose the wrong order."], "structure": {"cell": {"a": 3.543, "c": 10.643}, "sites": [["Ti", "1a", 0, 0, 0], ["Cr", "2g", 0, 0, 0.3364], ["Ni", "1c", 0.5, 0.5, 0], ["Ni", "2e", 0, 0.5, 0.5], ["Ni", "2h", 0.5, 0.5, 0.3336], ["Ni", "4i", 0, 0.5, 0.1684]], "relaxed_in": "r²SCAN", "starting_structure": "a calculated one from the Alexandria database"}, "values": {"anisotropy_constant_MJ_per_m3": -0.16, "anisotropy_energy_meV_per_magnetic_atom": -0.065, "easy_plane_at_right_angles_to": "c", "direction_is_clear_of_the_k_point_error": true, "field_that_turns_it_out_of_the_plane_T": 1.0, "spin_magnetisation_T": 0.39, "orbital_moments_μB": {"spins along c": {"Ti": -0.004, "Cr": 0.007, "Ni1": 0.003, "Ni2": 0.026, "Ni3": 0.022, "Ni4": 0.011}, "spins along [110]": {"Ti": -0.005, "Cr": 0.004, "Ni1": 0.006, "Ni2": 0.027, "Ni3": 0.022, "Ni4": 0.009}}}, "ground_state": {"method": "r²SCAN", "program": "dft", "energy_above_hull_meV_per_atom": 25, "magnetic_order": "ferromagnetic"}, "notes_on_the_results": {"notes": ["Spin–orbit coupling is added to the collinear state by second variation. In r²SCAN the spin moments within atomic spheres are Cr 2.61, Ni1 −0.09, Ni2 −0.22, Ni3 −0.15, Ni4 −0.08 μB.", "The spins lie in the plane at right angles to c. Along c they cost 0.065 meV per magnetic atom more, so K = −0.157 MJ/m³, to within about 0.073 from the k-points and how they are summed.", "In meV per magnetic atom, the energy along [110] less that along c is made of +0.0137 from spin–orbit coupling in second variation with smearing, −0.0611 from removing the smearing and −0.0182 from the dipolar fields between the atoms (without a sample's shape). Half the change in each element's spin–orbit energy is Ti −0.0010, Cr −0.0184, Ni +0.0348. That splits what two elements cause together equally between them, and would add up to the first part if second order were exact. The shares leave out what removing the smearing adds, so they are at best a rough guide to which element causes the anisotropy.", "Orbital moments are means over a site's atoms, projected on orthogonalised (Löwdin) atomic orbitals, in second variation, and positive where parallel to the atom's spin.", "As a magnet it has no easy axis, and so no magnetic hardness.", "The dipolar part is summed over the spin density of the run without spin–orbit coupling. It leaves out each atom's field on itself, taking an atom to be all the points that lie nearest to it.", "In its projected form, r²SCAN sees the spin density only along the direction that is being tested, so a tilt of the spins away from that direction has no exchange field.", "The finest k-mesh has 7,776 points. The directions' energies are summed on it by tetrahedra, which have no smearing but converge more slowly with the k-mesh. The density, the spin and orbital moments and the elements' shares have a Gaussian smearing of 0.1 eV. The PAW data and the cutoff, of 528 eV, are the defaults of the DFT code."]}, "run_times": {"this_property": ["r²SCAN single point (12 atoms, 288 k-points, spin-polarised): 43 s on 4 vCPUs (Intel Xeon).", "NumPy and SciPy, dipolar sum over the spin density: 10 s on 4 vCPUs (Intel Xeon).", "r²SCAN single point with force-theorem magnetic anisotropy, continued from the converged state, 2 runs (12 atoms, 288 k-points, spin-polarised): 8.3 min (2,304-point k-mesh for the non-self-consistent bands) and 19 min (7,776-point k-mesh for the non-self-consistent bands) on 4 vCPUs (Intel Xeon).", "Together these used 1.9 vCPU-hours."]}}